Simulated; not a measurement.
{"subject": "Diffusion of C in place of Si, with one Si vacancy, along the Σ5 (210)[001] symmetric tilt boundary of NiSi2 (fluorite)", "series": ["Vacancies, alone or with a guest, diffusing along the Σ5 (210)[001] symmetric tilt boundary of NiSi2 (fluorite), in which the moving element changes", "Diffusion of C in place of Si, with one Si vacancy, along grain boundaries of NiSi2 (fluorite), in which the boundary changes"], "method": "Plane-wave PAW r²SCAN, at a cutoff of 480 eV, with no spin–orbit coupling, zero-point energy, tunnelling or entropy. The periodic cell has 252 sites and one defect, 10.8 Å from its images. Its size is fixed, as are the atoms at its second boundary, 12.9 Å away. The perfect crystal's cell has 96 sites, and meshes that are about as dense. A learned potential proposed the defect's forms and the hops between them, some of several atoms at once, within about 4.5 Å of the boundary. An optimiser of ours then relaxed on r²SCAN's forces the forms that might be lowest, and the forms and saddles of the lowest routes, aiming at 0.03 eV/Å, on 3 k-points and with a Gaussian smearing of 0.25 eV. Those runs had no spin. It passed by those of the host's hops that the potential, corrected by the case's DFT results, put about 0.3 eV or more under their route's top. For some lesser hop it found only a path that stays under the route's top, and no saddle. Hops in which atoms pass from site to site in a ring round the cell, or that take an antisite about half its width from the rest of the defect, were left out. Each relaxed hop was traced from end to end, in steps that move no atom by more than about 1 Å, so a short one may have no points but its ends and its top. No frequencies were calculated. Each energy is a single point on 19 k-points, with a search for lower electronic states, extrapolated from a smearing of 0.15 eV. There the program solves a few k-points and interpolates to the rest, and the search's trials take a coarser mesh. The other methods are such single points on r²SCAN's deciding structures, on 19 k-points, scaled to their own volume of NiSi2: PBEsol (390 eV, lengths × 1.0007) and RPBE (390 eV, lengths × 1.0174). Lengths, charges and moments are r²SCAN's. A route is a chain of hops that carries C on without end, at least partly along the named direction, and its migration barrier is its highest point over that defect's lowest form. A guest and its vacancy or extra atom travel together, within about half the cell's width, so routes on which they part are left out. Of the host's atoms only Si was sent from site to site, so forms and routes with antisites weren't sought, though any that turned up count. They could raise or lower the barrier. Each migration barrier counts from the lowest state in its own cell, so where the boundary binds the mover it can have a higher one than the crystal and still carry more.", "known_errors": "In random cases without a gap, a second search, twice as hard and on another potential, changed the easiest direction's value by 0.03 eV on average (2% of the mean value), and by over 0.1 eV in 4 of 32, and the other direction's by 0.02 eV on average (1% of the mean value), and by over 0.1 eV in 3 of 32. In tests, mostly of metals' grain boundaries, a new search in a cell of about twice the area changed the easiest direction's value by 0.15 eV on average (8% of the mean value), and by over 0.1 eV in 7 of 12, and the other direction's by 0.13 eV on average (6% of the mean value), and by over 0.1 eV in 3 of 11. One ordered boundary or interface at 0 K isn't a real one, which is more disordered and has many routes. ", "lab_check": "Too few measurements could be compared to pass or fail our migration barriers in conducting compounds. The mean error of r²SCAN was 1.56 eV for 3 loosely measured activation energies of guests in films of TiN (205% of their size, with all of ours too high). Such measurements disagree widely, and a film may have open gaps between its grains.", "clean_boundary": {"method": "r²SCAN", "crystal": "fluorite", "sigma": 5, "disorientation_deg": 36.87, "energy_J_m2": 0.953, "excess_volume_A": 0.22, "roomiest_hole_radius_A": 2.45, "roomiest_hole_radius_in_the_bulk_A": 2.33, "repeat_in_coincidence_cells": 2, "found_by": "A search of 6,243 trials on interatomic potentials, ranked by the learned PET-MAD, varied the grains' slide, the boundary's number of atoms and its repeat, at the crystal's composition. r²SCAN relaxed the lowest candidates, and this is the lowest of those that ended soundly, or the simplest that ties with it. Another form lies within 3% of its energy.", "parted_faces": "That work of separation is to the faces that its cut leaves. "}, "doubts": ["Some of these results are doubtful; see the notes after them."], "in_the_perfect_crystal": [{"defect": "C in place of Si, with one Si vacancy", "searched": {"PET-MAD": {"starts": 109, "forms": 60, "paths": 374}, "r²SCAN": {"forms": 17, "paths": 16, "further_tops_looked_at": 40}}, "forms": [{"form": "A", "C": {"neighbours_A": {"Si": [1.87, 1.96, 1.99, 2.1], "Ni": [2.08]}, "next_atom_beyond_those_A": 2.86, "Voronoi_volume_A3": 10.6, "from_the_nearest_Si_site_A": 1.65, "Bader_charge_e": -2.45}, "antisites": ["Ni on Si, 3.8 Å from the empty site"], "atoms_between_sites": ["C"], "element_of_the_empty_site": "Si", "emptiest_Si_site_before_it_was_emptied": {"neighbours_A": {"Ni": [2.33, 2.33, 2.33, 2.33], "Si": [2.69, 2.69, 2.69, 2.69, 2.69, 2.69]}, "next_atom_beyond_those_A": 3.81, "Voronoi_volume_A3": 14.0}, "nearest_atom_to_that_site_now_A": 0.54, "C_to_that_A": 2.58, "host_atoms_well_off_their_sites": 1, "over_the_lowest_form_eV": {"r²SCAN": 0.0}}, {"form": "B", "C": {"neighbours_A": {"Si": [1.9, 1.9], "Ni": [2.03, 2.04]}, "next_atom_beyond_those_A": 2.59, "Voronoi_volume_A3": 12.8, "from_the_nearest_Si_site_A": 1.54, "Bader_charge_e": -1.7}, "emptiest_Si_site_before_it_was_emptied": {"neighbours_A": {"Ni": [2.33, 2.33, 2.33, 2.33], "Si": [2.69, 2.69, 2.69, 2.69, 2.69, 2.69]}, "next_atom_beyond_those_A": 3.81, "Voronoi_volume_A3": 14.0}, "nearest_atom_to_that_site_now_A": 1.54, "C_to_that_A": 1.54, "over_the_lowest_form_eV": {"r²SCAN": 1.29}}, {"form": "C", "C": {"neighbours_A": {"Ni": [2.01, 2.03, 2.06], "Si": [2.34, 2.39]}, "next_atom_beyond_those_A": 3.02, "Voronoi_volume_A3": 13.6, "from_the_nearest_Si_site_A": 0.63, "Bader_charge_e": -0.77, "moment_muB": 0.3}, "emptiest_Si_site_before_it_was_emptied": {"neighbours_A": {"Ni": [2.33, 2.33, 2.33, 2.33], "Si": [2.69, 2.69, 2.69, 2.69, 2.69, 2.69]}, "next_atom_beyond_those_A": 3.81, "Voronoi_volume_A3": 14.0}, "nearest_atom_to_that_site_now_A": 2.27, "C_to_that_A": 2.41, "over_the_lowest_form_eV": {"r²SCAN": 1.34}}], "main_hops": [{"hop": 1, "between_forms": ["C", "C"], "atoms_that_move_A": [["C", 1.06]], "C_at_the_top": {"neighbours_A": {"Si": [1.95, 1.95], "Ni": [2.19, 2.2, 2.2]}, "next_atom_beyond_those_A": 2.97, "Voronoi_volume_A3": 13.1, "Bader_charge_e": -1.64}, "top": "Its higher end, as no barrier was found between the two.", "top_over_its_two_ends_eV": {"r²SCAN": [0.03, 0.03]}, "top_over_the_lowest_form_eV": {"r²SCAN": 1.38}}, {"hop": 2, "between_forms": ["B", "C"], "atoms_that_move_A": [["C", 1.03]], "C_at_the_top": {"neighbours_A": {"Si": [1.89, 2.09], "Ni": [1.95, 2.2]}, "next_atom_beyond_those_A": 2.64, "Voronoi_volume_A3": 13.4, "Bader_charge_e": -1.46}, "top_over_its_two_ends_eV": {"r²SCAN": [0.13, 0.09]}, "top_over_the_lowest_form_eV": {"r²SCAN": 1.43}}], "lowest_route_in_any_direction": {"hops_in_a_repeat": 11, "repeat_A": 3.8, "highest_hop": 2, "migration_barrier_eV": {"r²SCAN": 1.43, "PBEsol": 1.44, "RPBE": 1.33}}}], "at_the_boundary": [{"defect": "C in place of Si, with one Si vacancy", "searched": {"PET-MAD": {"starts": 668, "forms": 734, "paths": 510}, "r²SCAN": {"forms": 60, "paths": 25, "further_tops_looked_at": 33}}, "forms": [{"form": "A", "C": {"height_A": 0.23, "neighbours_A": {"Si": [1.87, 1.9, 1.9, 1.91]}, "next_atom_beyond_those_A": 3.24, "Voronoi_volume_A3": 12.4, "from_the_nearest_Si_site_A": 0.87, "Bader_charge_e": -2.77}, "emptiest_Si_site_before_it_was_emptied": {"height_A": 1.93, "neighbours_A": {"Ni": [2.33, 2.36, 2.38, 2.45], "Si": [2.56, 2.63, 2.67, 2.79, 2.83]}, "next_atom_beyond_those_A": 3.15, "Voronoi_volume_A3": 14.9}, "nearest_atom_to_that_site_now_A": 2.17, "C_to_that_A": 3.82, "host_atoms_well_off_their_sites": 2, "over_the_lowest_form_eV": {"r²SCAN": 0.0}}, {"form": "B", "C": {"height_A": 0.13, "neighbours_A": {"Si": [1.88, 1.9, 1.91, 2.02], "Ni": [2.13]}, "next_atom_beyond_those_A": 3.19, "Voronoi_volume_A3": 11.3, "from_the_nearest_Si_site_A": 1.75, "Bader_charge_e": -2.68}, "emptiest_Si_site_before_it_was_emptied": {"height_A": 1.95, "neighbours_A": {"Ni": [2.25, 2.34, 2.37, 2.67], "Si": [2.47, 2.52, 2.74, 2.75, 2.83, 2.83]}, "next_atom_beyond_those_A": 3.53, "Voronoi_volume_A3": 14.2}, "nearest_atom_to_that_site_now_A": 2.13, "C_to_that_A": 3.8, "over_the_lowest_form_eV": {"r²SCAN": 0.03}}, {"form": "C", "C": {"height_A": 0.05, "neighbours_A": {"Si": [1.9, 1.93, 1.96, 1.96], "Ni": [2.25]}, "next_atom_beyond_those_A": 3.13, "Voronoi_volume_A3": 11.7, "from_the_nearest_Si_site_A": 1.75, "Bader_charge_e": -2.64}, "antisites": ["Ni on Si, 3.6 Å from the empty site"], "atoms_between_sites": ["C", "Si"], "element_of_the_empty_site": "Si", "emptiest_Si_site_before_it_was_emptied": {"height_A": 0.1, "neighbours_A": {"Ni": [2.27, 2.33, 2.35], "Si": [2.49, 2.56, 2.6, 2.61, 2.64, 2.89]}, "next_atom_beyond_those_A": 3.47, "Voronoi_volume_A3": 14.2}, "nearest_atom_to_that_site_now_A": 0.2, "C_to_that_A": 4.18, "host_atoms_well_off_their_sites": 2, "over_the_lowest_form_eV": {"r²SCAN": 0.04}}, {"form": "D", "C": {"height_A": 0.22, "neighbours_A": {"Si": [1.87, 1.89, 1.92], "Ni": [2.32]}, "next_atom_beyond_those_A": 3.31, "Voronoi_volume_A3": 13.3, "from_the_nearest_Si_site_A": 0.38, "Bader_charge_e": -2.35}, "emptiest_Si_site_before_it_was_emptied": {"height_A": 0.1, "neighbours_A": {"Ni": [2.27, 2.33, 2.35], "Si": [2.49, 2.56, 2.6, 2.61, 2.64, 2.89]}, "next_atom_beyond_those_A": 3.47, "Voronoi_volume_A3": 14.2}, "nearest_atom_to_that_site_now_A": 1.73, "C_to_that_A": 2.27, "host_atoms_well_off_their_sites": 1, "over_the_lowest_form_eV": {"r²SCAN": 0.55}}, {"form": "E", "C": {"height_A": 0.74, "neighbours_A": {"Si": [1.91, 1.92, 1.94], "Ni": [2.17, 2.45]}, "next_atom_beyond_those_A": 2.97, "Voronoi_volume_A3": 11.8, "from_the_nearest_Si_site_A": 1.98, "Bader_charge_e": -2.23}, "emptiest_Si_site_before_it_was_emptied": {"height_A": 0.1, "neighbours_A": {"Ni": [2.27, 2.33, 2.35], "Si": [2.49, 2.56, 2.6, 2.61, 2.64, 2.89]}, "next_atom_beyond_those_A": 3.47, "Voronoi_volume_A3": 14.2}, "nearest_atom_to_that_site_now_A": 1.89, "C_to_that_A": 2.97, "host_atoms_well_off_their_sites": 1, "over_the_lowest_form_eV": {"r²SCAN": 1.42}}], "main_hops": [{"hop": 1, "between_forms": ["one that isn't listed", "one that isn't listed"], "atoms_that_move_A": [["Si", 1.49], ["C", 1.3]], "C_at_the_top": {"height_A": 0.25, "neighbours_A": {"Si": [1.94], "Ni": [1.97]}, "next_atom_beyond_those_A": 2.24, "Voronoi_volume_A3": 11.7, "Bader_charge_e": -1.43}, "top_over_the_lowest_form_eV": {"r²SCAN": 2.18}}, {"hop": 2, "between_forms": ["E", "D"], "atoms_that_move_A": [["C", 2.19], ["Si", 0.92]], "C_at_the_top": {"height_A": 1.14, "neighbours_A": {"Si": [1.88, 2.11], "Ni": [1.99, 2.08]}, "next_atom_beyond_those_A": 2.8, "Voronoi_volume_A3": 12.8, "Bader_charge_e": -1.5}, "top_over_its_two_ends_eV": {"r²SCAN": [0.85, 1.72]}, "top_over_the_lowest_form_eV": {"r²SCAN": 2.27}}], "lowest_route_along_[001]": {"hops_in_a_repeat": 23, "repeat_A": {"[001]": 2.69, "[1-20]": 6.02}, "highest_hop": 2, "migration_barrier_eV": {"r²SCAN": 2.27, "PBEsol": 1.81, "RPBE": 1.98}}, "lowest_route_along_[1-20]": {"hops_in_a_repeat": 23, "repeat_A": {"[001]": 2.69, "[1-20]": 6.02}, "highest_hop": 2, "migration_barrier_eV": {"r²SCAN": 2.27, "PBEsol": 1.81, "RPBE": 1.98}}}], "result": {"in the perfect crystal": {"migration_barrier_eV": {"r²SCAN": 1.43, "PBEsol": 1.44, "RPBE": 1.33}}, "along [001]": {"migration_barrier_eV": {"r²SCAN": 2.27, "PBEsol": 1.81, "RPBE": 1.98}}, "along [1-20]": {"migration_barrier_eV": {"r²SCAN": 2.27, "PBEsol": 1.81, "RPBE": 1.98}}, "segregation_energy_eV_negative_if_bound": {"r²SCAN": -1.75, "PBEsol": -1.5, "RPBE": -1.7}, "easiest_top_over_the_lowest_state_in_the_perfect_crystal_eV": {"r²SCAN": 0.52, "PBEsol": 0.32, "RPBE": 0.29}, "easiest_direction_less_the_perfect_crystal_eV": {"r²SCAN": 0.84, "PBEsol": 0.37, "RPBE": 0.65}, "agreement": "The methods agree on the sign. In r²SCAN, PBEsol and RPBE the migration barrier is higher along the boundary. They span 0.47 eV, or 56% of the largest.", "with_the_segregation_energy_counted": {"about": "That difference plus the segregation energy is the change in the activation energy of the flux that this defect carries, while it's dilute and in equilibrium with the perfect crystal. A strongly bound one soon fills its sites, and then gains less. Another defect may carry more.", "easiest_direction_less_the_perfect_crystal_eV": {"r²SCAN": -0.9, "PBEsol": -1.13, "RPBE": -1.04}, "agreement": "The methods agree on the sign. In r²SCAN, PBEsol and RPBE that flux has a lower activation energy along the boundary. They span 0.23 eV, or 20% of the largest."}, "log10_rates": {"about": "The common logarithm of (kT/h) exp(−E/kT), per second, with that migration barrier as E. The prefactor is assumed, and entropies and correlation are left out, so it may be off by a few powers of ten. It's for a defect that is already there.", "at_100_C": {"easiest direction": {"r²SCAN": -17.8, "PBEsol": -11.6, "RPBE": -13.9, "spread": 6.2}, "perfect crystal": {"r²SCAN": -6.4, "PBEsol": -6.6, "RPBE": -5.1, "spread": 1.5}}, "at_400_C": {"easiest direction": {"r²SCAN": -3.8, "PBEsol": -0.4, "RPBE": -1.7, "spread": 3.4}, "perfect crystal": {"r²SCAN": 2.4, "PBEsol": 2.4, "RPBE": 3.2, "spread": 0.8}}}}, "structures": {"of": "C in place of Si, with one Si vacancy, at the boundary, relaxed in r²SCAN", "cell_A": [[10.7722, 0.0, 0.0], [5.3861, 12.0437, 0.0], [0.0, 0.0, 25.7388]], "boundary_at_z_A": 12.87, "symbols": "Ni Ni Ni Ni Ni Ni Ni Ni Ni Ni Ni Ni Ni Ni Si Si Si Si Si Si Si Si Si Si Si Si Si Si Si Si Si Si Si Si Si Si Si Si Si Si Si Si Ni Ni Ni Ni Ni Ni Ni Ni Ni Ni Ni Ni Ni Ni Ni Ni Ni Ni Ni Ni Ni Ni Ni Ni Ni Ni Ni Ni Ni Ni Ni Ni Ni Ni Ni Ni Ni Ni Ni Ni Ni Ni Ni Ni Ni Ni Ni Ni Ni Ni Ni Ni Ni Ni Ni Ni Ni Ni Ni Ni Ni Ni Ni Ni Ni Ni Ni Ni Ni Ni Si Si Si Si Si Si Si Si Si Si Si Si Si Si Si Si Si Si Si Si Si Si Si Si Si Si Si Si Si Si Si Si Si Si Si Si Si Si Si Si Si Si Si Si Si Si Si Si Si Si Si Si Si Si Si Si Si Si Si Si Si Si Si Si Si Si Si Si Si Si Si Si Si Si Si Si Si Si Si Si Si Si Si Si Si Si Si Si Si Si Si Si Si Si Si Si Si Si Si Si Si Si Si Si Si Si Si Si Si Si Si Si Si Si Si Si Si Si Si Si Si Si Si Si Si Si Si Si Si Si Si Si Si Si Si Si Si Si C", "lowest_form_A": [[2.7, 5.97, 0.09], [7.93, 6.08, 0.41], [4.0, 7.81, 1.36], [-0.06, 3.63, 1.92], [2.58, 9.78, 1.99], [2.78, 9.78, 24.13], [-0.1, 3.77, 24.14], [10.78, 11.99, 0.09], [16.01, 12.1, 0.41], [12.08, 13.83, 1.36], [8.02, 9.65, 1.92], [10.65, 15.8, 1.99], [10.86, 15.8, 24.13], [7.97, 9.79, 24.14], [1.38, 4.05, 0.1], [4.01, 4.06, 0.12], [-1.51, 4.12, 0.16], [4.1, 9.95, 0.28], [1.2, 1.73, 1.26], [6.46, 7.84, 1.29], [1.62, 7.74, 1.3], [3.99, 5.5, 23.76], [6.82, 5.53, 23.78], [1.36, 5.6, 23.8], [-1.44, 5.64, 23.81], [6.92, 7.82, 24.72], [3.88, 7.79, 24.83], [2.76, 2.06, 25.24], [9.46, 10.07, 0.1], [12.09, 10.08, 0.12], [6.57, 10.14, 0.16], [12.18, 15.97, 0.28], [9.27, 7.75, 1.26], [14.54, 13.86, 1.29], [9.7, 13.76, 1.3], [12.07, 11.52, 23.76], [14.9, 11.56, 23.78], [9.44, 11.62, 23.8], [6.64, 11.66, 23.81], [15.0, 13.84, 24.72], [11.96, 13.81, 24.83], [10.84, 8.08, 25.24], [0.01, 7.24, 3.02], [5.45, 7.24, 3.23], [2.65, 4.88, 4.16], [5.41, 10.86, 4.2], [2.69, 8.42, 5.5], [0.07, 2.39, 5.5], [0.0, 6.01, 6.64], [5.4, 5.97, 6.7], [5.45, 9.59, 7.77], [2.7, 3.63, 7.77], [0.05, 1.14, 9.03], [2.71, 7.14, 9.06], [0.05, 4.82, 10.24], [5.41, 4.73, 10.29], [2.58, 2.22, 11.28], [5.44, 8.36, 11.36], [2.64, 5.96, 12.96], [-2.52, 5.97, 13.22], [1.35, 4.14, 14.25], [5.5, 8.39, 14.77], [2.8, 2.18, 14.82], [5.37, 4.77, 15.86], [-0.07, 4.79, 16.09], [2.73, 7.14, 17.0], [-0.02, 1.16, 17.05], [2.7, 3.62, 18.33], [5.34, 9.64, 18.38], [5.35, 6.03, 19.5], [0.0, 6.06, 19.55], [-0.02, 2.44, 20.62], [2.68, 8.43, 20.63], [5.38, 10.94, 21.9], [2.68, 4.89, 21.94], [5.37, 7.28, 23.11], [-0.04, 7.33, 23.14], [8.09, 13.26, 3.02], [13.54, 13.27, 3.2], [10.74, 10.89, 4.16], [13.49, 16.89, 4.19], [10.76, 14.45, 5.46], [8.14, 8.4, 5.5], [8.1, 12.01, 6.64], [13.47, 12.02, 6.61], [13.51, 15.64, 7.75], [10.77, 9.62, 7.78], [8.08, 7.12, 9.1], [10.74, 13.23, 9.0], [8.11, 10.79, 10.28], [13.53, 10.76, 10.04], [10.78, 8.38, 11.3], [13.69, 14.38, 11.28], [10.91, 11.99, 13.19], [5.4, 11.85, 13.24], [9.47, 10.2, 14.28], [13.53, 14.43, 14.79], [10.87, 8.21, 14.88], [13.4, 10.86, 16.06], [8.02, 10.82, 16.11], [10.8, 13.19, 17.04], [8.04, 7.17, 17.07], [10.76, 9.62, 18.38], [13.41, 15.67, 18.37], [13.45, 12.07, 19.55], [8.08, 12.08, 19.55], [8.04, 8.45, 20.64], [10.76, 14.46, 20.64], [13.45, 16.96, 21.9], [10.75, 10.92, 21.95], [13.46, 13.31, 23.12], [8.04, 13.35, 23.14], [3.98, 5.64, 2.3], [1.37, 5.45, 2.31], [-1.4, 5.48, 2.36], [6.72, 5.48, 2.42], [4.02, 9.02, 3.6], [1.34, 3.02, 3.65], [4.0, 3.04, 3.69], [-1.32, 3.02, 3.74], [1.33, 6.65, 4.84], [-1.32, 6.61, 4.83], [4.04, 6.61, 4.9], [6.77, 6.6, 4.91], [4.04, 4.23, 6.01], [4.06, 10.22, 6.01], [1.36, 4.24, 6.01], [-1.32, 4.21, 6.0], [6.77, 7.75, 7.28], [1.4, 1.78, 7.26], [4.06, 7.79, 7.3], [1.37, 7.79, 7.29], [-1.32, 5.38, 8.45], [1.36, 5.4, 8.43], [6.73, 5.3, 8.51], [4.08, 5.36, 8.55], [6.75, 8.95, 9.6], [1.36, 3.0, 9.57], [4.07, 8.95, 9.67], [1.4, 9.01, 9.59], [1.46, 6.58, 10.94], [-1.38, 6.58, 10.95], [4.03, 6.54, 11.06], [6.76, 6.45, 10.98], [-1.43, 4.26, 11.88], [1.47, 4.21, 11.97], [1.51, 7.93, 13.07], [6.9, 7.89, 13.05], [1.25, 1.99, 13.14], [4.36, 9.62, 13.15], [-1.14, 4.19, 14.21], [3.76, 4.26, 14.15], [1.44, 6.36, 15.1], [4.01, 6.64, 15.02], [6.77, 6.53, 15.21], [-1.36, 6.53, 15.3], [1.36, 2.99, 16.44], [4.05, 9.04, 16.42], [1.38, 8.98, 16.59], [6.69, 9.01, 16.6], [4.06, 5.4, 17.66], [6.68, 5.4, 17.69], [1.36, 5.42, 17.74], [-1.38, 5.42, 17.77], [1.37, 7.79, 18.85], [1.34, 1.82, 18.85], [4.01, 7.81, 18.82], [6.7, 7.82, 18.88], [-1.36, 4.27, 20.12], [4.01, 10.27, 20.14], [1.35, 4.25, 20.13], [4.01, 4.24, 20.14], [6.69, 6.67, 21.29], [4.03, 6.66, 21.3], [-1.34, 6.71, 21.34], [1.31, 6.69, 21.36], [-1.37, 3.09, 22.41], [4.05, 9.07, 22.42], [1.3, 3.08, 22.5], [4.04, 3.05, 22.51], [12.06, 11.66, 2.3], [9.45, 11.47, 2.31], [6.68, 11.5, 2.36], [14.8, 11.5, 2.42], [12.1, 15.04, 3.59], [9.42, 9.03, 3.65], [12.09, 9.06, 3.7], [6.76, 9.04, 3.74], [9.41, 12.66, 4.84], [6.77, 12.63, 4.84], [12.11, 12.65, 4.86], [14.86, 12.64, 4.88], [12.11, 10.26, 6.02], [12.13, 16.24, 6.01], [9.44, 10.24, 6.0], [6.77, 10.22, 6.01], [14.83, 13.79, 7.25], [9.44, 7.78, 7.3], [12.13, 13.82, 7.28], [9.43, 13.84, 7.26], [6.78, 11.39, 8.45], [9.45, 11.42, 8.45], [14.85, 11.4, 8.38], [12.12, 11.46, 8.46], [14.86, 15.01, 9.53], [9.42, 8.99, 9.59], [12.17, 14.95, 9.7], [9.42, 15.02, 9.66], [9.53, 12.6, 10.84], [6.6, 12.52, 10.93], [12.21, 10.48, 11.79], [14.81, 12.4, 10.93], [6.56, 10.26, 11.89], [9.65, 10.35, 12.02], [10.71, 15.93, 12.36], [12.17, 13.88, 12.87], [9.53, 13.91, 12.98], [14.95, 13.87, 13.06], [9.39, 8.12, 13.15], [12.27, 16.28, 14.1], [7.03, 10.17, 14.2], [12.0, 10.22, 14.38], [9.5, 12.39, 15.18], [12.15, 12.61, 15.2], [14.84, 12.43, 15.18], [6.7, 12.52, 15.26], [9.43, 9.01, 16.48], [12.12, 15.03, 16.51], [9.44, 15.0, 16.53], [14.79, 15.01, 16.6], [12.09, 11.43, 17.78], [14.79, 11.44, 17.73], [9.44, 11.45, 17.76], [6.69, 11.45, 17.77], [9.43, 13.84, 18.86], [9.4, 7.82, 18.88], [12.09, 13.83, 18.87], [14.79, 13.84, 18.87], [6.72, 10.29, 20.12], [12.09, 16.3, 20.13], [9.41, 10.27, 20.16], [12.1, 10.26, 20.16], [14.79, 12.7, 21.31], [12.11, 12.69, 21.33], [6.74, 12.74, 21.33], [9.39, 12.71, 21.37], [6.7, 9.11, 22.41], [12.13, 15.1, 22.43], [9.38, 9.1, 22.51], [12.12, 9.06, 22.51], [2.46, 9.54, 13.1]], "top_of_the_easiest_route_A": [[2.7, 5.97, 0.09], [7.93, 6.08, 0.41], [4.0, 7.81, 1.36], [-0.06, 3.63, 1.92], [2.58, 9.78, 1.99], [2.78, 9.78, 24.13], [-0.1, 3.77, 24.14], [10.78, 11.99, 0.09], [16.01, 12.1, 0.41], [12.08, 13.83, 1.36], [8.02, 9.65, 1.92], [10.65, 15.8, 1.99], [10.86, 15.8, 24.13], [7.97, 9.79, 24.14], [1.38, 4.05, 0.1], [4.01, 4.06, 0.12], [-1.51, 4.12, 0.16], [4.1, 9.95, 0.28], [1.2, 1.73, 1.26], [6.46, 7.84, 1.29], [1.62, 7.74, 1.3], [3.99, 5.5, 23.76], [6.82, 5.53, 23.78], [1.36, 5.6, 23.8], [-1.44, 5.64, 23.81], [6.92, 7.82, 24.72], [3.88, 7.79, 24.83], [2.76, 2.06, 25.24], [9.46, 10.07, 0.1], [12.09, 10.08, 0.12], [6.57, 10.14, 0.16], [12.18, 15.97, 0.28], [9.27, 7.75, 1.26], [14.54, 13.86, 1.29], [9.7, 13.76, 1.3], [12.07, 11.52, 23.76], [14.9, 11.56, 23.78], [9.44, 11.62, 23.8], [6.64, 11.66, 23.81], [15.0, 13.84, 24.72], [11.96, 13.81, 24.83], [10.84, 8.08, 25.24], [0.0, 7.23, 3.02], [5.46, 7.24, 3.23], [2.65, 4.87, 4.16], [5.41, 10.86, 4.23], [2.69, 8.41, 5.49], [0.06, 2.38, 5.52], [0.02, 6.0, 6.66], [5.39, 5.96, 6.68], [5.4, 9.57, 7.82], [2.72, 3.6, 7.8], [0.01, 1.09, 9.06], [2.71, 7.16, 9.1], [0.02, 4.74, 10.24], [5.44, 4.73, 10.28], [2.63, 2.25, 11.27], [5.42, 8.41, 11.39], [2.63, 6.09, 12.94], [-2.55, 5.96, 13.2], [1.38, 4.22, 14.23], [5.47, 8.46, 14.74], [2.81, 2.24, 14.84], [5.37, 4.82, 15.86], [-0.07, 4.82, 16.07], [2.72, 7.19, 16.97], [-0.03, 1.19, 17.04], [2.7, 3.65, 18.33], [5.33, 9.67, 18.36], [5.36, 6.06, 19.49], [0.0, 6.09, 19.53], [-0.03, 2.46, 20.61], [2.68, 8.44, 20.62], [5.38, 10.95, 21.9], [2.68, 4.9, 21.94], [5.38, 7.29, 23.1], [-0.04, 7.33, 23.13], [8.09, 13.25, 3.02], [13.54, 13.26, 3.23], [10.73, 10.89, 4.15], [13.49, 16.89, 4.2], [10.76, 14.42, 5.5], [8.14, 8.41, 5.54], [8.1, 12.02, 6.66], [13.46, 11.98, 6.7], [13.5, 15.62, 7.76], [10.81, 9.63, 7.8], [8.06, 7.12, 9.1], [10.85, 13.16, 9.13], [8.14, 10.79, 10.24], [13.6, 10.7, 10.35], [10.71, 8.31, 11.28], [13.59, 14.31, 11.28], [10.87, 12.04, 13.03], [5.47, 11.94, 13.2], [9.43, 10.25, 14.24], [13.53, 14.45, 14.78], [10.86, 8.28, 14.83], [13.44, 10.82, 15.82], [8.02, 10.86, 16.1], [10.82, 13.21, 17.01], [8.05, 7.22, 17.04], [10.78, 9.66, 18.33], [13.41, 15.7, 18.36], [13.45, 12.07, 19.48], [8.08, 12.11, 19.54], [8.05, 8.48, 20.61], [10.76, 14.47, 20.63], [13.46, 16.98, 21.89], [10.76, 10.93, 21.94], [13.46, 13.31, 23.1], [8.04, 13.36, 23.13], [3.98, 5.64, 2.3], [1.36, 5.45, 2.32], [-1.4, 5.47, 2.36], [6.72, 5.47, 2.43], [4.02, 9.02, 3.6], [1.34, 3.01, 3.66], [4.01, 3.03, 3.7], [-1.32, 3.02, 3.74], [1.33, 6.63, 4.85], [-1.31, 6.61, 4.85], [4.04, 6.6, 4.89], [6.77, 6.6, 4.92], [4.03, 4.22, 6.0], [4.05, 10.2, 6.04], [1.38, 4.23, 6.02], [-1.31, 4.21, 6.02], [6.74, 7.75, 7.29], [1.38, 1.76, 7.29], [4.04, 7.76, 7.28], [1.38, 7.8, 7.31], [-1.33, 5.37, 8.45], [1.37, 5.39, 8.46], [6.73, 5.32, 8.48], [4.08, 5.37, 8.55], [6.74, 8.95, 9.62], [1.36, 2.96, 9.58], [4.04, 8.91, 9.74], [1.35, 9.0, 9.67], [1.4, 6.56, 10.93], [-1.4, 6.53, 10.94], [4.03, 6.5, 11.05], [6.74, 6.48, 10.99], [-1.51, 4.24, 11.85], [1.52, 4.25, 11.96], [1.6, 8.18, 12.9], [6.9, 7.9, 13.06], [1.27, 2.08, 13.14], [4.07, 9.96, 13.53], [-1.12, 4.23, 14.17], [3.74, 4.34, 14.14], [1.42, 6.45, 15.04], [4.0, 6.69, 15.01], [6.75, 6.59, 15.22], [-1.34, 6.57, 15.26], [1.36, 3.04, 16.44], [4.05, 9.04, 16.43], [1.37, 9.03, 16.5], [6.69, 9.04, 16.58], [4.05, 5.44, 17.65], [6.69, 5.44, 17.68], [1.36, 5.46, 17.72], [-1.38, 5.46, 17.75], [1.37, 7.83, 18.82], [1.33, 1.84, 18.84], [4.0, 7.83, 18.82], [6.7, 7.85, 18.86], [-1.36, 4.3, 20.1], [4.01, 10.29, 20.12], [1.35, 4.28, 20.13], [4.02, 4.26, 20.14], [6.7, 6.69, 21.28], [4.03, 6.67, 21.29], [-1.34, 6.73, 21.32], [1.31, 6.7, 21.36], [-1.38, 3.1, 22.4], [4.05, 9.08, 22.41], [1.3, 3.09, 22.5], [4.04, 3.05, 22.5], [12.06, 11.66, 2.3], [9.45, 11.47, 2.31], [6.68, 11.49, 2.37], [14.8, 11.49, 2.44], [12.1, 15.04, 3.61], [9.41, 9.03, 3.66], [12.09, 9.05, 3.7], [6.76, 9.04, 3.75], [9.41, 12.65, 4.84], [6.78, 12.63, 4.85], [12.12, 12.62, 4.89], [14.85, 12.62, 4.92], [12.11, 10.24, 6.0], [12.13, 16.23, 6.01], [9.46, 10.25, 6.02], [6.75, 10.22, 6.05], [14.84, 13.77, 7.27], [9.45, 7.78, 7.31], [12.13, 13.8, 7.3], [9.47, 13.81, 7.32], [6.77, 11.38, 8.46], [9.46, 11.41, 8.45], [14.81, 11.34, 8.5], [12.2, 11.35, 8.57], [14.85, 14.98, 9.55], [9.43, 8.98, 9.58], [12.19, 15.0, 9.66], [9.45, 15.02, 9.66], [9.52, 12.57, 10.91], [6.66, 12.53, 10.94], [12.17, 12.42, 11.02], [14.91, 12.44, 11.0], [6.73, 10.26, 11.9], [9.66, 10.28, 11.98], [10.69, 16.0, 12.37], [12.1, 14.03, 12.98], [9.49, 13.98, 13.0], [14.99, 13.95, 13.05], [9.36, 8.1, 13.13], [12.27, 16.35, 14.13], [6.92, 10.26, 14.22], [11.96, 10.24, 14.09], [9.5, 12.42, 15.15], [12.12, 12.61, 15.16], [14.86, 12.5, 15.14], [6.7, 12.59, 15.26], [9.44, 9.07, 16.44], [12.13, 15.07, 16.5], [9.45, 15.04, 16.54], [14.79, 15.05, 16.59], [12.14, 11.43, 17.66], [14.77, 11.44, 17.63], [9.44, 11.48, 17.74], [6.69, 11.48, 17.76], [9.44, 13.86, 18.84], [9.41, 7.86, 18.84], [12.1, 13.85, 18.85], [14.79, 13.87, 18.85], [6.71, 10.32, 20.11], [12.08, 16.32, 20.12], [9.43, 10.29, 20.13], [12.1, 10.28, 20.14], [14.78, 12.7, 21.28], [12.12, 12.69, 21.29], [6.73, 12.75, 21.33], [9.39, 12.72, 21.36], [6.7, 9.12, 22.4], [12.13, 15.1, 22.42], [9.38, 9.11, 22.5], [12.12, 9.07, 22.5], [3.73, 9.58, 11.73]]}, "notes_on_the_results": {"doubts": ["For C in place of Si, with one Si vacancy, in the perfect crystal: its lowest form has an atom on another element's site, and might come apart. Such forms weren't sought systematically, so other cells may have one that was missed. In r²SCAN, at the relaxations' settings, it lies 0.67 eV under the lowest relaxed form with none, from which its barriers would be that much lower. Its routes don't pass that form, so its barriers assume equilibrium between the forms, and leaving it may take more."]}, "run_times": ["search for forms and paths on the learned potential PET-MAD (251 atoms): 21,201 s on 16 vCPUs (AMD EPYC).", "r²SCAN relaxations of forms, paths and saddles in the DFT code, 24 runs (251 atoms): 21 to 181 s each on one H100.", "force constants on the learned potential PET-MAD, from which DFT's optimiser starts, 19 runs (251 atoms): 135 to 895 s each on 8 vCPUs (AMD EPYC, Intel Xeon).", "search for forms and paths on the learned potential PET-MAD, 28 runs (95 to 251 atoms): 9 to 2,927 s each on 8 vCPUs (AMD EPYC, Intel Xeon).", "r²SCAN single point, with a search for lower electronic states, in the DFT code, 7 runs (251 atoms): 57 to 71 s each on one H100.", "PBEsol stresses of the perfect crystal, for its lattice, in the DFT code (3 atoms): 6 s on 16 vCPUs (AMD EPYC).", "PBEsol single point, with a search for lower electronic states, in the DFT code, 4 runs (251 to 252 atoms): 30 to 40 s each on one H100.", "RPBE stresses of the perfect crystal, for its lattice, in the DFT code (3 atoms): 6 s on 16 vCPUs (AMD EPYC).", "RPBE single point, with a search for lower electronic states, in the DFT code, 4 runs (251 to 252 atoms): 31 to 37 s each on one H100.", "r²SCAN single point, with a search for lower electronic states, in the DFT code (252 atoms): 59 s on one H200.", "r²SCAN relaxations of forms, paths and saddles in the DFT code, 33 runs (95 atoms): 140 to 1,692 s each on 8 vCPUs (AMD EPYC, AMD EPYC 9755, Intel Xeon).", "r²SCAN single point, with a search for lower electronic states, in the DFT code, 6 runs (95 to 96 atoms): 488 to 1,487 s each on 8 vCPUs (AMD EPYC, AMD EPYC 9755).", "PBEsol single point, with a search for lower electronic states, in the DFT code, 4 runs (95 to 96 atoms): 179 to 258 s each on 8 vCPUs (AMD EPYC, AMD EPYC 9755).", "RPBE single point, with a search for lower electronic states, in the DFT code, 4 runs (95 to 96 atoms): 212 to 313 s each on 8 vCPUs (AMD EPYC, AMD EPYC 9755)."]}